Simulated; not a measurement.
{"formula": "Cs2SnI6", "space_group": "Fm-3m", "property": "the optical frequencies, with the atoms that move in each", "method": {"name": "lattice dynamics at Γ, starting from the crystal as relaxed in revPBE", "program": "our DFT code", "run_in": "revPBE", "as_run": ["Our DFT code calculated the vibrations at Γ by perturbation theory in revPBE, for the relaxed crystal."], "in_general": "The harmonic frequencies at the zone centre of the primitive cell are calculated in the ground state's own method and magnetic order, for a metal or an insulator. They leave out the longitudinal shift, anharmonicity and the rest of the zone, so they can't show that a crystal is stable. Against 15 or more crystals' measurements, r²SCAN's and HSE06's highest frequency was typically 2 or 3% off, more if soft. Our DFT code gives the force constants, or VASP the forces on displaced atoms, from which our own scripts take them. The scripts impose the crystal's symmetry and the acoustic sum rule, and find the modes."}, "notes": ["Our DFT code calculated the vibrations at Γ by perturbation theory in revPBE, for the relaxed crystal."], "caution": "Some of these results are doubtful; see the notes after them.", "structure": {"cell": {"a": 12.625}, "sites": [["Cs", "8c", 0.25, 0.25, 0.25], ["Sn", "4a", 0, 0, 0], ["I", "24e", 0.2323, 0, 0]], "relaxed_in": "revPBE", "starting_structure": "a measured one from the Crystallography Open Database"}, "values": {"lowest_optical_vibration_at_Γ_in_cm⁻¹": -9, "highest_vibration_at_Γ_without_the_longitudinal_shift_in_cm⁻¹": 145}, "notes_on_the_results": {"notes": ["Optical vibrations at Γ in cm⁻¹, each with the element that has the largest share of its kinetic energy: 9i (×3, 100% I), 17 (×3, 77% Cs), 19 (×3, 100% Cs), 41 (×3, 100% I), 62 (×3, 100% I), 74 (×3, 87% I), 85 (×2, 100% I), 109 (100% I), 145 (×3, 73% Sn). In a polar crystal these are the transverse frequencies.", "The lowest frequency is too near zero to tell whether the crystal would distort, since for such a vibration a real one under 20 cm⁻¹ can't be told from an imaginary one.", "With an imaginary vibration, no element's frequency in step with its copies is given, nor the root mean square of all."], "on_the_method": {"caveats": ["The lowest frequency is too near zero to tell whether the crystal would distort, since for such a vibration a real one under 20 cm⁻¹ can't be told from an imaginary one."]}}, "run_times": {"this_calculation": ["Our DFT code, revPBE DFPT Γ-point phonons with their ground state, 2 runs (9 atoms): 60 s (7×7×7 k-mesh) and 69 s (5×5×5 k-mesh) on 16 vCPUs."]}}